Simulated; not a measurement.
{"material": "amorphous C₅₁H₂₀Si₁₆N₁₃ at 2.572 g/cm³", "nominal_atomic_percent": {"C": 51.0, "H": 20.0, "N": 13.0, "Si": 16.0}, "how_its_cells_were_made": "Learned potentials (NEPs) cooled 6 melts of about 115 atoms (starting temperature 4000 K) at 8.8 to 35 K/ps, at the stated density. Of several coolings of each, the amorphous one of lowest energy was annealed by the learned potential PET-MAD. The amorphous ones were 6 from NEP89. VASP, in r²SCAN+rVV10 without spin, then relaxed each glass's atoms at 0 K. Springs hindered gas molecules from forming while it was hot. The density is an input. So fast a quench leaves far more dangling bonds than a real film has, and the composition may really crystallise or unmix.", "caution": "Some of these results are doubtful; see the notes after them.", "cell": "Number 4 of 6. One cell's values scatter about the glass's.", "atoms_in_the_cell": {"C": 59, "H": 23, "N": 15, "Si": 19}, "structure": {"method": "A learned potential's quench, last relaxed in r²SCAN+rVV10 by our DFT code.", "cubic_cell_side_angstrom": 9.84, "positions_angstrom": {"C": [[1.2, 4.21, 3.35], [2.44, 6.66, 1.55], [1.75, 0.34, 3.58], [6.43, 1.92, 7.21], [3.28, 2.34, 3.64], [1.3, 4.26, 5.95], [9.33, 9.01, 7.78], [6.37, 6.17, 4.31], [4.82, 4.28, 3.92], [0.3, 4.35, 4.84], [8.35, 1.21, 5.9], [6.03, 5.82, 6.68], [6.53, 5.61, 8.07], [4.61, 5.95, 6.74], [1.99, 1.82, 3.52], [2.56, 4.68, 3.24], [8.01, 1.91, 7.14], [9.03, 1.71, 4.84], [3.0, 7.25, 9.18], [3.45, 8.29, 0.09], [2.7, 6.11, 0.18], [6.74, 4.15, 8.32], [4.34, 1.48, 4.03], [6.89, 5.89, 5.64], [4.53, 3.52, 7.09], [7.07, 7.03, 3.28], [0.98, 2.78, 3.62], [2.82, 3.58, 0.02], [4.73, 9.41, 5.65], [1.39, 7.35, 7.15], [3.21, 8.0, 1.55], [1.66, 7.43, 5.63], [2.65, 8.45, 5.31], [5.76, 3.1, 7.98], [8.01, 3.83, 9.03], [1.36, 5.0, 7.06], [6.0, 3.41, 3.82], [8.81, 6.02, 7.25], [9.73, 2.88, 4.47], [0.46, 6.11, 7.52], [2.66, 5.26, 7.83], [5.07, 5.68, 3.92], [9.24, 5.56, 4.95], [2.98, 5.9, 2.72], [5.73, 1.89, 3.79], [3.94, 7.17, 6.88], [4.2, 6.44, 3.1], [4.53, 7.68, 2.33], [3.56, 3.77, 3.63], [8.3, 5.73, 6.03], [4.01, 0.29, 4.66], [2.72, 9.52, 4.47], [1.01, 8.68, 7.79], [7.86, 6.32, 8.33], [3.93, 4.86, 7.2], [3.9, 8.31, 6.02], [2.65, 4.95, 9.32], [7.25, 8.24, 0.46], [2.75, 6.86, 7.75]], "H": [[2.12, 3.56, 5.77], [9.15, 1.0, 4.04], [2.13, 6.46, 5.37], [6.41, 1.4, 4.49], [8.92, 3.99, 8.42], [5.36, 2.74, 8.94], [6.3, 8.06, 6.86], [5.77, 1.3, 0.1], [6.51, 9.05, 0.41], [3.78, 2.74, 7.2], [0.53, 6.09, 8.61], [5.76, 6.04, 8.74], [6.24, 2.23, 6.18], [3.66, 3.11, 9.33], [6.45, 9.25, 4.65], [4.84, 8.51, 2.99], [3.15, 3.63, 1.06], [8.33, 2.94, 7.03], [2.2, 1.14, 6.19], [1.24, 8.58, 8.85], [6.76, 3.61, 4.59], [4.9, 3.44, 6.06], [0.74, 0.11, 3.91]], "N": [[8.82, 8.47, 4.9], [8.49, 0.87, 0.01], [5.3, 0.72, 0.8], [7.03, 2.57, 1.43], [6.76, 8.87, 7.31], [3.88, 0.57, 8.13], [0.09, 6.94, 3.05], [0.38, 8.78, 1.17], [8.44, 4.43, 2.6], [7.7, 0.07, 2.53], [1.01, 1.54, 8.4], [6.55, 5.41, 1.09], [9.67, 5.75, 0.75], [2.45, 0.89, 0.76], [0.16, 2.88, 0.9]], "Si": [[7.83, 8.1, 8.57], [6.28, 7.06, 1.61], [0.1, 4.32, 1.82], [1.9, 9.49, 1.8], [0.16, 7.23, 4.7], [3.85, 0.22, 9.82], [8.08, 5.45, 0.11], [8.33, 9.29, 6.26], [8.53, 5.95, 3.33], [1.54, 2.22, 0.06], [8.57, 9.39, 1.11], [9.21, 0.95, 8.31], [6.84, 4.05, 2.22], [7.51, 8.73, 3.79], [0.62, 7.08, 1.5], [2.13, 0.48, 7.5], [5.39, 0.33, 7.15], [8.36, 2.51, 0.4], [6.37, 1.18, 2.14]]}}, "density": {"method": "It's an input.", "g_per_cm3": 2.57}, "pressure": {"method": "The static pressure at that density, in r²SCAN+rVV10 by our DFT code.", "known_error": "It was within 1.5 GPa of VASP's in 19 films. It depends on the quench, and isn't a prediction of a deposited film's stress.", "gpa": 7.2}, "thermal_conductivity": {"method": "Calculated by the harmonic theory of Allen and Feldman, in r²SCAN+rVV10 without spin, by our plane-wave PAW DFT code. That relaxed the cell's atoms again at its volume, to 0.003 eV/Å, and found its force constants by perturbation theory, at 500 eV and the k-point (¼, ¼, ¼). They were interpolated to 4×4×4 wavevectors. The long-ranged forces of the Born charges are left out in this cell, where the filled and empty levels at that k-point, which may be a defect's, lie within 0.5 eV, and the levels there are smeared by 0.05 eV. A mode's diffusivity sums its couplings to the others by the heat flux, and we gave that sum's delta function a Gaussian's standard deviation of 2.3 meV, which is four spacings of the lower half of the modes. The modes have Bose–Einstein statistics, and the structure is frozen at every temperature. Anharmonicity, the long free paths of sound waves, any electrons' heat and a film's interfaces are left out.", "known_error": "It failed its check, and can read far too low. For 17 films of silicon nitride, silicon and carbon at room temperature, it gave a median 0.7 of the measured value, and 0.4 to 1.0 for eight in ten. It told them apart no better than one constant does. Hydrogenated silicon came out at a third of the measured value, and a bulk diamond-like carbon at under a tenth. Three carbon films read 0.8 to 1.5 at room temperature, and 0.4 to 0.9 at 100 K.", "cautions": ["Some of these results are doubtful; see the notes after them."], "at_300_k_w_per_m_k": 1.3, "along_x_y_and_z_at_300_k_w_per_m_k": [1.4, 1.38, 1.12], "by_temperature_w_per_m_k": {"100 K": 0.437, "150 K": 0.729, "200 K": 0.968, "250 K": 1.15, "300 K": 1.3, "400 K": 1.5, "500 K": 1.62, "600 K": 1.7}, "notes_on_the_results": {"cautions": ["In this cell, halving or doubling the Gaussian changes the value at 100 K by 22%."]}}, "notes_on_the_results": {"caution": ["Some or all of this glass's cells have partly unmixed, into domains about as wide as a cell. So the values can depend on the cell's size, and needn't be a uniform glass's."]}, "run_times": ["r²SCAN+rVV10 relaxation, perturbation theory and Allen–Feldman sums in our DFT code (116 atoms): 469 s on 16 vCPUs (AMD EPYC)."]}